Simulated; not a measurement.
{"formula": "CoPd8", "space_group": "I4/mmm", "property": "magnetic ground state among collinear orders", "method": {"name": "r²SCAN", "program": "dft", "known_error": "On metals of V to Ni other than oxides and halides in our tests, it told rightly whether a magnet has a net moment or is an antiferromagnet in 82 of 96, made strong magnets' net moments 14% too large on average, and gave moments to 13 of 22 that have no magnetic order. Its competing phases and elements may have used one too. Put on one zero, their energies agreed within 0.13 meV per atom in nine of ten, but about one magnetic run in fifty ended in another state."}, "notes": ["The moments are spins alone, and a site's is that within a sphere whose radius is about 0.4 of its atom's shortest bond.", "A label such as Pd1 counts that element's sites, in the structure's order.", "Moments that are too large can reverse the polarisation's sign, as they do in iron.", "In our tests r²SCAN made most magnetic metals' net moments too large, a few by over half. A weak moment can be several times too large, and even a large one may not be real."], "caution": "Some of these results are doubtful; see the notes after them.", "structure": {"cell": {"a": 8.248, "c": 3.873}, "sites": [["Co", "2a", 0, 0, 0], ["Pd", "8h", 0.3368, 0.3368, 0], ["Pd", "8i", 0.3296, 0, 0]], "relaxed_in": "r²SCAN", "starting_structure": "a calculated one from the Open Quantum Materials Database"}, "values": {"magnetic_order": "ferromagnetic", "kind_of_order_is_decided_in_this_method": true, "net_moment_μB_per_formula_unit": 4.72, "magnetisation_T": 0.42, "site_moments_μB": {"Co": 2.36, "Pd1": 0.32, "Pd2": 0.32}, "spin_polarisation_at_fermi_level_percent": -48, "list_of_orders": [{"order": "parallel spins", "energy_meV_per_magnetic_atom": 0}, {"order": "spins opposed in none of the Co–Co pairs at 3.87 Å and 1/4 at 6.14 Å", "energy_meV_per_magnetic_atom": 47}, {"order": "spins opposed in none of the Co–Co pairs at 3.87 Å and half at 6.14 Å", "energy_meV_per_magnetic_atom": 88}, {"order": "spins opposed in all of the Co–Co pairs at 3.87 Å and half at 6.14 Å", "energy_meV_per_magnetic_atom": 99}]}, "ground_state": {"method": "r²SCAN", "program": "dft", "energy_above_hull_meV_per_atom": 0}, "notes_on_the_results": {"notes": ["By their coarse meshes of k-points, the list's energies can be several meV off.", "The polarisation is averaged over about 0.1 eV, and is negative since it favours the minority spin.", "This is the lowest state found from seven collinear starts. The list's distances and energies, per Co, are from rougher runs with fewer k-points, on the structure relaxed from parallel spins. With the full k-points, and relaxed only where that promised a gain, the best other state of short period lies 63 meV per Co higher. An order that turns over less often, as with two layers up and two down, lies closer to parallel spins, at +47 meV per Co in the rougher runs, but isn't counted as the best other state. The list leaves out further states, from +102 up."]}}